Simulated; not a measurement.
{"formula": "Bi2ZnO4", "space_group": "C2/m", "property": "electronic permittivity and Born charges", "method": {"name": "HSE06 perturbation theory, with the ions held, on the structure from r²SCAN", "program": "dft", "known_error": "In our tests of HSE06 on 19 crystals without moments, the electronic permittivity was typically 2% from the measured one, and at worst 35% too low."}, "notes": ["The indices and the reflectance, at normal incidence, hold well below the gap and above the vibrations, and the polarisability is by Clausius and Mossotti's relation. A single permittivity is a mean over directions, and the single index and the reflectance follow from the mean electronic permittivity. The principal indices are listed lowest first, and the birefringence is their spread.", "Tensors have x along a and y in the plane of a and b, and a Born tensor is that of the atom at its site's listed position, with a row for each direction of the field. An element's sites are numbered in the structure's order.", "The structure's stability wasn't tested in HSE06.", "The values leave out spin–orbit coupling.", "The remaining notes are on the crystal's structure and ground state.", "The gap of an oxide of Zn, Cd, In or tetravalent Sn in r²SCAN is often half the real one."], "caution": "The crystal's structure or ground state is in some doubt; see the notes after the results.", "structure": {"cell": {"a": 10.321, "b": 3.416, "c": 6.657, "beta": 116.09}, "sites": [["Bi", "4i", 0.2024, 0, 0.7278], ["Zn", "2a", 0, 0, 0], ["O", "4i", 0.1691, 0, 0.2997], ["O", "4i", 0.376, 0, 0.0575]], "relaxed_in": "r²SCAN", "starting_structure": "a calculated one from the Alexandria database"}, "values": {"electronic_permittivity": 5.02, "refractive_index": 2.24, "principal_refractive_indices": [2.084, 2.263, 2.363], "birefringence": 0.279, "reflectance_below_the_gap": 0.146, "electronic_polarisability_Å3_per_formula_unit": 14.4, "electronic_permittivity_tensor": [[4.52, 0, -0.33], [0, 5.58, 0], [-0.33, 0, 4.95]], "born_charges_e": [{"site": "Bi", "mean": 3.93, "tensor": [[2.82, 0, -0.98], [0, 4.9, 0], [-0.97, 0, 4.07]]}, {"site": "Zn", "mean": 2.43, "tensor": [[3.1, 0, 0.51], [0, 2.52, 0], [0.41, 0, 1.68]]}, {"site": "O1", "mean": -2.57, "tensor": [[-2.16, 0, 0.29], [0, -3.3, 0], [0.66, 0, -2.25]]}, {"site": "O2", "mean": -2.58, "tensor": [[-2.21, 0, 0.43], [0, -2.86, 0], [0.11, 0, -2.66]]}]}, "ground_state": {"method": "r²SCAN", "program": "dft", "energy_above_hull_meV_per_atom": 61, "magnetic_order": "none"}, "notes_on_the_results": {"notes": ["Light that passes straight through the layers has indices of 2.121 and 2.363, which differ by 0.242.", "The remaining notes are on the crystal's structure and ground state.", "The crystal's relaxation moved far from the starting structure.", "The crystal's relaxation began in space group C2/c with 14 atoms in the primitive cell, and ended within 0.03 Å of the higher symmetry of space group C2/m.", "Another structure of this formula, one built by analogy with a form of ZnSb₂O₄, in space group P4_2/mbc, lies 12 meV per atom below the crystal."]}, "run_times": {"this_property": ["HSE06 single point (7 atoms, 45 k-points): 9 s on 16 vCPUs (AMD EPYC).", "HSE06 DFPT permittivity and Born charges with their ground state (7 atoms, 45 k-points, further k-points of its own for the field's response): 21 s on 16 vCPUs (AMD EPYC).", "Together these used 8.0 vCPU-minutes."]}}